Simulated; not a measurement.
{"material": "HfPd₃ on Si(110)", "family": "metallic compounds on silicon and germanium", "design": {"semiconductor": "Si", "face": "(110)", "contact": "HfPd3"}, "name": "HfPd₃ on Si(110)", "semiconductor": "Si", "semiconductor_face": "(110)", "contact": "HfPd3", "contact_structure": "relaxed from COD 1523506", "contact_space_group": "P6_3/mmc", "spin": "none, so any magnetic order is left out", "terminating_element": null, "segregated_element": null, "method": "Periodic cells of alternating semiconductor and contact, each with two interfaces and its own orientation of the contact, which takes the strain. The learned potential PET-MAD chose each cell's endings and arrangement. Our DFT code then relaxed all but the semiconductor's middle in r²SCAN (PAW, 480 eV). A barrier joins r²SCAN's Fermi level to the bulk's HSE06 band edges through the electrostatic potential in that middle, with spin–orbit coupling in the valence edge. It and the interface energy are means of the cell's two interfaces. The interface energy is against the bulk semiconductor and the strained contact, whose strain energy is the learned potential's, at the chemical potentials given, and against the pure element for any added atoms. A relaxation has settled once its forces are under 0.12 eV/Å and the next step promises under 0.03 eV, or once they are under 0.35 eV/Å and two steps have gained under 0.03 eV.", "check_against_measurements": {"summary": "This method failed its comparison with measurements on such contacts. Against published barriers of 12 compound contacts on Si and Ge, half of them sputtered nitrides and most with one reading, it was 0.30 eV off (root mean square). The difference between two contacts was 0.36 eV off, which is worse than the 0.26 eV of predicting none, and had the right sign in only 7 of 18 pairs that differ by 0.2 eV or more. Three of the nitrides, including the worst miss, had an amorphous layer at the interface, which the calculation lacks, but it fails without them too. SiGe and interface energies are unchecked. So these values are this method's, and aren't known to be a real contact's.", "properties": {}}, "notes": ["every interface is clean and at 0 K; the search lets the outer 3 to 4 Å of each crystal mix, which for a reactive metal can take up most or all of the contact, as that may be only 11 Å thick", "the search is short and can miss the lowest arrangement, and the barriers have no image lowering or band bending", "the k-mesh is shifted to leave out the zone's centre, so states at a band's very edge aren't sampled; a negative barrier means that the Fermi level lies in the band, and its size is rough", "VASP supplied the band edges' small steps from the k-mesh to the true extrema, and the spin–orbit shift"], "caution": "Some of these results are doubtful; see the notes after them.", "electron_barrier_eV": 0.5, "hole_barrier_eV": 0.62, "hse06_band_gap_eV": 1.12, "interface_energy_J_per_m2": 0.82, "values_are": "means over the cells", "cells_without_a_result": 0, "barrier_standard_error_eV": 0.1, "barrier_standard_error_is": "from the 0.14 eV by which such a contact's cells usually scatter", "chemical_potentials_against_the_elements_eV": {"Si": 0.0, "Hf": -1.78, "Pd": -0.59}, "cells": [{"contact_face": "(10-10)", "contact_strains_percent": [4.2, -3.2], "area_angstrom2": 104.6, "formula": "Hf24Pd86Si130", "electron_barrier_eV": 0.55, "hole_barrier_eV": 0.57, "interface_energy_J_per_m2": 0.7, "rough_electron_barriers_at_the_semiconductors_upper_and_lower_faces_from_the_field_in_its_middle_eV": [0.5, 0.6], "depth_of_the_deepest_atom_whose_bonding_differs_from_the_bulks_angstrom": 3.9, "k_mesh": [6, 2, 1], "largest_force_eV_per_angstrom": 0.118, "relaxation_settled": true, "thickest_mixed_layer_angstrom": 3.2, "contact_atoms": 110, "contact_atoms_over_3.6_angstrom_from_the_semiconductors": 62, "structure_from_the_learned_potential": {"lattice_angstrom": [[0.0, 5.44, 0.0], [-19.232, 0.0, 0.0], [6.713, 2.15, 41.003]], "species": ["Pd", "Pd", "Pd", "Pd", "Pd", "Hf", "Pd", "Pd", "Hf", "Hf", "Pd", "Hf", "Pd", "Pd", "Pd", "Pd", "Hf", "Hf", "Pd", "Pd", "Si", "Si", "Pd", "Pd", "Pd", "Pd", "Pd", "Si", "Si", "Pd", "Si", "Pd", "Si", "Pd", "Si", "Si", "Si", "Pd", "Si", "Pd", "Si", "Si", "Si", "Si", "Si", "Si", "Si", "Si", "Si", "Si", "Si", "Si", "Si", "Si", "Si", "Si", "Si", "Si", "Si", "Si", "Si", "Si", "Si", "Si", "Si", "Si", "Si", "Si", "Si", "Si", "Si", "Si", "Si", "Si", "Si", "Si", "Si", "Si", "Si", "Si", "Si", "Si", "Si", "Si", "Si", "Si", "Si", "Si", "Si", "Si", "Si", "Si", "Si", "Si", "Si", "Si", "Si", "Si", "Si", "Si", "Si", "Si", "Si", "Si", "Si", "Si", "Si", "Si", "Si", "Si", "Si", "Si", "Si", "Si", "Si", "Si", "Si", "Si", "Si", "Si", "Si", "Si", "Si", "Si", "Si", "Si", "Si", "Si", "Si", "Si", "Si", "Si", "Si", "Si", "Si", "Si", "Si", "Si", "Si", "Si", "Si", "Si", "Si", "Si", "Si", "Si", "Si", "Si", "Si", "Si", "Pd", "Pd", "Si", "Si", "Pd", "Si", "Si", "Pd", "Si", "Pd", "Pd", "Si", "Si", "Si", "Pd", "Pd", "Pd", "Si", "Pd", "Pd", "Pd", "Si", "Pd", "Pd", "Hf", "Hf", "Pd", "Pd", "Pd", "Pd", "Pd", "Hf", "Hf", "Hf", "Pd", "Pd", "Pd", "Hf", "Pd", "Pd", "Pd", "Pd", "Hf", "Hf", "Pd", "Pd", "Pd", "Pd", "Pd", "Pd", "Pd", "Pd", "Pd", "Pd", "Pd", "Pd", "Hf", "Hf", "Pd", "Pd", "Pd", "Pd", "Pd", "Pd", "Hf", "Hf", "Hf", "Hf", "Pd", "Pd", "Pd", "Pd", "Pd", "Pd", "Hf", "Hf", "Pd", "Pd", "Pd", "Pd", "Pd", "Pd", "Pd", "Pd", "Pd", "Pd", "Pd", "Pd", "Hf", "Hf"], "cartesian_positions_angstrom": [[-1.107, 3.028, -16.374], [-1.094, 0.313, -16.354], [-10.731, 0.218, -16.328], [-10.674, 2.936, -16.321], [-13.112, 4.222, -15.686], [-8.177, 1.768, -15.62], [-3.521, 4.427, -15.546], [-17.96, 4.397, -15.589], [-17.934, 1.688, -15.6], [-3.435, 1.699, -15.523], [-8.351, 4.489, -15.429], [-12.974, 1.508, -15.356], [-15.569, 0.302, -14.808], [-5.806, 3.026, -14.67], [-5.877, 0.31, -14.588], [-15.509, 3.03, -14.651], [-1.189, 4.353, -14.083], [-10.882, 4.173, -13.969], [-10.221, 1.41, -13.81], [-1.166, 1.657, -13.762], [-7.968, 0.234, -13.218], [-4.197, 4.242, -13.203], [-13.459, 4.932, -13.132], [-17.974, 3.15, -13.101], [-17.924, 0.396, -13.096], [-8.042, 3.062, -13.013], [-3.948, 1.762, -12.825], [-14.638, 1.572, -12.866], [-15.951, 4.534, -12.698], [-12.405, 1.919, -12.035], [-5.991, 2.609, -11.868], [-6.013, 5.1, -11.748], [-1.942, 2.676, -11.71], [-2.554, 5.067, -11.67], [-9.98, 2.61, -11.639], [-16.678, 1.913, -11.589], [-0.091, 4.476, -11.584], [-9.568, 5.062, -11.49], [-12.058, 4.2, -11.389], [-14.612, 3.381, -11.091], [-7.688, 5.478, -9.773], [-5.811, 1.493, -9.737], [-13.53, 1.474, -9.698], [-3.931, 0.068, -9.713], [-1.9, 1.411, -9.676], [-9.622, 1.428, -9.633], [-15.209, 5.217, -9.6], [-11.589, 0.086, -9.521], [-19.185, 0.036, -9.503], [-17.131, 1.153, -9.458], [-7.695, 4.15, -7.796], [-3.874, 4.136, -7.777], [-5.795, 2.78, -7.74], [-13.433, 2.682, -7.666], [-17.243, 2.696, -7.676], [-1.961, 2.749, -7.719], [-9.604, 2.775, -7.695], [-11.553, 4.088, -7.657], [0.015, 4.026, -7.672], [-15.319, 4.042, -7.602], [-13.439, 1.341, -5.748], [-9.6, 1.378, -5.784], [-5.773, 1.39, -5.81], [-1.937, 1.364, -5.796], [-17.307, 1.349, -5.754], [-11.518, 0.004, -5.747], [-7.685, 0.008, -5.802], [-3.862, 0.005, -5.795], [-0.005, -0.009, -5.771], [-15.375, 0.009, -5.736], [-11.539, 4.08, -3.846], [-7.693, 4.08, -3.846], [-3.846, 4.08, -3.846], [0.0, 4.08, -3.846], [-15.386, 4.08, -3.846], [-9.616, 2.72, -3.846], [-5.77, 2.72, -3.846], [-1.923, 2.72, -3.846], [-17.309, 2.72, -3.846], [-13.462, 2.72, -3.846], [-9.616, 1.36, -1.923], [-5.77, 1.36, -1.923], [-1.923, 1.36, -1.923], [-17.309, 1.36, -1.923], [-13.462, 1.36, -1.923], [-7.693, 0.0, -1.923], [-3.846, 0.0, -1.923], [-19.232, 0.0, -1.923], [-15.386, 0.0, -1.923], [-11.539, 0.0, -1.923], [-7.693, 4.08, 0.0], [-3.846, 4.08, 0.0], [0.0, 4.08, 0.0], [-15.386, 4.08, 0.0], [-11.539, 4.08, 0.0], [-5.77, 2.72, 0.0], [-1.923, 2.72, 0.0], [-17.309, 2.72, 0.0], [-13.462, 2.72, 0.0], [-9.616, 2.72, 0.0], [-5.77, 1.36, 1.923], [-1.923, 1.36, 1.923], [-17.309, 1.36, 1.923], [-13.462, 1.36, 1.923], [-9.616, 1.36, 1.923], [-3.846, 0.0, 1.923], [-19.232, 0.0, 1.923], [-15.386, 0.0, 1.923], [-11.539, 0.0, 1.923], [-7.693, 0.0, 1.923], [-3.846, 4.08, 3.846], [0.0, 4.08, 3.846], [-15.386, 4.08, 3.846], [-11.539, 4.08, 3.846], [-7.693, 4.08, 3.846], [-1.923, 2.72, 3.846], [-17.309, 2.72, 3.846], [-13.462, 2.72, 3.846], [-9.616, 2.72, 3.846], [-5.77, 2.72, 3.846], [-1.947, 1.361, 5.805], [-17.327, 1.35, 5.774], [-13.446, 1.362, 5.76], [-9.62, 1.373, 5.78], [-5.757, 1.344, 5.758], [-0.026, -0.014, 5.801], [-15.379, 0.024, 5.738], [-11.534, 0.002, 5.754], [-7.696, 0.014, 5.755], [-3.844, -0.028, 5.807], [-15.337, 4.077, 7.609], [-7.678, 4.048, 7.631], [-17.294, 2.776, 7.672], [-0.074, 4.01, 7.724], [-5.763, 2.702, 7.678], [-11.55, 4.114, 7.687], [-9.625, 2.748, 7.704], [-13.446, 2.707, 7.687], [-3.87, 4.076, 7.774], [-1.994, 2.659, 7.792], [-17.267, 1.207, 9.449], [-15.29, 5.388, 9.53], [-7.66, 5.419, 9.522], [-0.066, 0.049, 9.591], [-11.562, 0.1, 9.57], [-9.573, 1.367, 9.618], [-5.77, 1.437, 9.655], [-13.48, 1.491, 9.719], [-2.03, 1.355, 9.794], [-3.958, 5.379, 9.806], [-18.092, 3.445, 10.287], [-5.658, 3.273, 11.219], [-15.917, 3.974, 11.33], [-11.643, 4.01, 11.324], [-13.715, 2.931, 11.586], [-9.683, 2.755, 11.604], [-7.849, 4.288, 11.601], [-7.647, 1.424, 11.648], [-17.311, 1.678, 11.797], [-0.539, 1.663, 11.796], [-3.484, 1.687, 11.896], [-0.008, 4.662, 12.017], [-3.977, 4.652, 12.194], [-13.647, 1.079, 13.066], [-1.94, 3.716, 13.064], [-15.935, 5.347, 13.241], [-11.389, 2.41, 13.269], [-5.76, 1.934, 13.24], [-15.806, 2.59, 13.363], [-11.502, 5.172, 13.35], [-6.284, 4.951, 13.29], [-2.021, 0.71, 13.467], [-8.892, 3.77, 13.923], [-18.352, 3.785, 14.076], [-9.028, 0.988, 14.053], [-18.363, 1.026, 14.275], [-3.874, 5.086, 14.788], [-3.935, 2.369, 14.801], [-13.695, 5.15, 15.025], [-13.584, 2.454, 15.036], [-6.403, 1.072, 15.546], [-11.19, 3.796, 15.758], [-16.022, 3.861, 15.829], [-1.501, 3.842, 15.779], [-16.031, 1.143, 15.807], [-1.552, 1.117, 15.771], [-11.22, 1.077, 15.766], [-6.363, 3.742, 15.724], [-18.417, 2.456, 16.598], [-8.771, 2.402, 16.418], [-18.414, 5.188, 16.626], [-8.77, 5.139, 16.461], [-13.632, 1.084, 17.403], [-4.038, 1.057, 17.282], [-13.605, 3.815, 17.46], [-3.971, 3.777, 17.296], [-11.186, 5.162, 18.161], [-1.61, 5.172, 18.183], [-11.186, 2.44, 18.166], [-1.612, 2.456, 18.179], [-16.023, 5.192, 18.231], [-6.387, 5.131, 18.076], [-16.027, 2.475, 18.23], [-6.393, 2.401, 18.086], [-18.434, 1.098, 19.009], [-8.77, 1.067, 18.888], [-18.441, 3.806, 19.06], [-8.819, 3.781, 18.926], [-13.604, 2.464, 19.817], [-3.998, 2.43, 19.743], [-13.6, 5.169, 19.824], [-4.003, 5.13, 19.742], [-16.025, 3.83, 20.639], [-6.408, 3.761, 20.52], [-11.178, 1.089, 20.582], [-1.588, 1.105, 20.603], [-16.009, 1.112, 20.645], [-6.376, 1.044, 20.583], [-11.193, 3.808, 20.586], [-1.616, 3.818, 20.625], [-18.428, 5.17, 21.467], [-8.779, 5.136, 21.363], [-18.43, 2.47, 21.466], [-8.784, 2.444, 21.379], [-13.623, 3.808, 22.193], [-4.047, 3.753, 22.166], [-13.607, 1.098, 22.256], [-3.989, 1.046, 22.242], [-11.191, 2.461, 23.007], [-1.613, 2.469, 23.056], [-11.198, 5.168, 23.002], [-1.602, 5.194, 23.043], [-16.027, 2.472, 23.06], [-6.402, 2.404, 23.023], [-16.032, 5.188, 23.064], [-6.378, 5.091, 22.976], [-18.382, 3.811, 23.874], [-8.756, 3.814, 23.805], [-18.495, 1.099, 23.902], [-8.839, 1.068, 23.768]]}, "structure_relaxed_in_r2scan": {"lattice_angstrom": [[0.0, 5.44, 0.0], [-19.232, 0.0, 0.0], [6.71, 2.149, 40.988]], "species": ["Pd", "Pd", "Pd", "Pd", "Pd", "Hf", "Pd", "Pd", "Hf", "Hf", "Pd", "Hf", "Pd", "Pd", "Pd", "Pd", "Hf", "Hf", "Pd", "Pd", "Si", "Si", "Pd", "Pd", "Pd", "Pd", "Pd", "Si", "Si", "Pd", "Si", "Pd", "Si", "Pd", "Si", "Si", "Si", "Pd", "Si", "Pd", "Si", "Si", "Si", "Si", "Si", "Si", "Si", "Si", "Si", "Si", "Si", "Si", "Si", "Si", "Si", "Si", "Si", "Si", "Si", "Si", "Si", "Si", "Si", "Si", "Si", "Si", "Si", "Si", "Si", "Si", "Si", "Si", "Si", "Si", "Si", "Si", "Si", "Si", "Si", "Si", "Si", "Si", "Si", "Si", "Si", "Si", "Si", "Si", "Si", "Si", "Si", "Si", "Si", "Si", "Si", "Si", "Si", "Si", "Si", "Si", "Si", "Si", "Si", "Si", "Si", "Si", "Si", "Si", "Si", "Si", "Si", "Si", "Si", "Si", "Si", "Si", "Si", "Si", "Si", "Si", "Si", "Si", "Si", "Si", "Si", "Si", "Si", "Si", "Si", "Si", "Si", "Si", "Si", "Si", "Si", "Si", "Si", "Si", "Si", "Si", "Si", "Si", "Si", "Si", "Si", "Si", "Si", "Si", "Si", "Si", "Pd", "Pd", "Si", "Si", "Pd", "Si", "Si", "Pd", "Si", "Pd", "Pd", "Si", "Si", "Si", "Pd", "Pd", "Pd", "Si", "Pd", "Pd", "Pd", "Si", "Pd", "Pd", "Hf", "Hf", "Pd", "Pd", "Pd", "Pd", "Pd", "Hf", "Hf", "Hf", "Pd", "Pd", "Pd", "Hf", "Pd", "Pd", "Pd", "Pd", "Hf", "Hf", "Pd", "Pd", "Pd", "Pd", "Pd", "Pd", "Pd", "Pd", "Pd", "Pd", "Pd", "Pd", "Hf", "Hf", "Pd", "Pd", "Pd", "Pd", "Pd", "Pd", "Hf", "Hf", "Hf", "Hf", "Pd", "Pd", "Pd", "Pd", "Pd", "Pd", "Hf", "Hf", "Pd", "Pd", "Pd", "Pd", "Pd", "Pd", "Pd", "Pd", "Pd", "Pd", "Pd", "Pd", "Hf", "Hf"], "cartesian_positions_angstrom": [[-1.105, 3.026, -16.379], [-1.101, 0.298, -16.344], [-10.737, 0.238, -16.332], [-10.669, 2.96, -16.326], [-13.111, 4.247, -15.694], [-8.175, 1.765, -15.576], [-3.524, 4.396, -15.506], [-17.987, 4.391, -15.603], [-17.93, 1.684, -15.573], [-3.422, 1.659, -15.46], [-8.371, 4.479, -15.419], [-12.987, 1.536, -15.291], [-15.598, 0.28, -14.794], [-5.788, 3.001, -14.623], [-5.896, 0.284, -14.552], [-15.524, 3.026, -14.657], [-1.204, 4.34, -14.055], [-10.906, 4.194, -13.934], [-10.207, 1.393, -13.779], [-1.163, 1.643, -13.771], [-7.975, 0.197, -13.172], [-4.162, 4.283, -13.137], [-13.477, 4.943, -13.127], [-17.978, 3.127, -13.136], [-17.899, 0.357, -13.095], [-8.035, 3.066, -12.989], [-3.91, 1.78, -12.75], [-14.663, 1.579, -12.853], [-15.956, 4.464, -12.677], [-12.423, 1.934, -12.032], [-5.939, 2.685, -11.839], [-6.005, 5.148, -11.699], [-1.908, 2.711, -11.71], [-2.496, 5.122, -11.604], [-10.009, 2.615, -11.647], [-16.673, 1.914, -11.608], [-0.068, 4.456, -11.582], [-9.554, 5.044, -11.452], [-12.066, 4.206, -11.376], [-14.576, 3.406, -11.047], [-7.686, 5.499, -9.762], [-5.815, 1.519, -9.748], [-13.506, 1.482, -9.675], [-3.964, 0.078, -9.712], [-1.901, 1.416, -9.701], [-9.63, 1.43, -9.655], [-15.184, 5.23, -9.586], [-11.6, 0.081, -9.503], [-19.181, 0.036, -9.515], [-17.127, 1.157, -9.477], [-7.696, 4.152, -7.798], [-3.881, 4.128, -7.786], [-5.801, 2.776, -7.737], [-13.431, 2.678, -7.649], [-17.243, 2.701, -7.69], [-1.973, 2.732, -7.724], [-9.603, 2.768, -7.704], [-11.549, 4.084, -7.645], [0.004, 4.019, -7.686], [-15.316, 4.044, -7.598], [-13.438, 1.334, -5.742], [-9.597, 1.378, -5.787], [-5.778, 1.385, -5.811], [-1.941, 1.356, -5.796], [-17.312, 1.35, -5.763], [-11.512, 0.004, -5.742], [-7.689, 0.006, -5.803], [-3.865, -0.0, -5.803], [-0.007, -0.015, -5.781], [-15.38, 0.011, -5.735], [-11.539, 4.08, -3.846], [-7.693, 4.08, -3.846], [-3.846, 4.08, -3.846], [0.0, 4.08, -3.846], [-15.386, 4.08, -3.846], [-9.616, 2.72, -3.846], [-5.77, 2.72, -3.846], [-1.923, 2.72, -3.846], [-17.309, 2.72, -3.846], [-13.462, 2.72, -3.846], [-9.616, 1.36, -1.923], [-5.77, 1.36, -1.923], [-1.923, 1.36, -1.923], [-17.309, 1.36, -1.923], [-13.462, 1.36, -1.923], [-7.693, 0.0, -1.923], [-3.846, 0.0, -1.923], [-19.232, 0.0, -1.923], [-15.386, 0.0, -1.923], [-11.539, 0.0, -1.923], [-7.693, 4.08, 0.0], [-3.846, 4.08, 0.0], [0.0, 4.08, 0.0], [-15.386, 4.08, 0.0], [-11.539, 4.08, 0.0], [-5.77, 2.72, 0.0], [-1.923, 2.72, 0.0], [-17.309, 2.72, 0.0], [-13.462, 2.72, 0.0], [-9.616, 2.72, 0.0], [-5.77, 1.36, 1.923], [-1.923, 1.36, 1.923], [-17.309, 1.36, 1.923], [-13.462, 1.36, 1.923], [-9.616, 1.36, 1.923], [-3.846, 0.0, 1.923], [-19.232, 0.0, 1.923], [-15.386, 0.0, 1.923], [-11.539, 0.0, 1.923], [-7.693, 0.0, 1.923], [-3.846, 4.08, 3.846], [0.0, 4.08, 3.846], [-15.386, 4.08, 3.846], [-11.539, 4.08, 3.846], [-7.693, 4.08, 3.846], [-1.923, 2.72, 3.846], [-17.309, 2.72, 3.846], [-13.462, 2.72, 3.846], [-9.616, 2.72, 3.846], [-5.77, 2.72, 3.846], [-1.946, 1.364, 5.811], [-17.326, 1.355, 5.776], [-13.442, 1.362, 5.75], [-9.614, 1.37, 5.779], [-5.752, 1.343, 5.756], [-0.024, -0.008, 5.803], [-15.376, 0.029, 5.738], [-11.526, 0.004, 5.752], [-7.688, 0.012, 5.754], [-3.843, -0.026, 5.809], [-15.331, 4.093, 7.618], [-7.664, 4.038, 7.622], [-17.283, 2.779, 7.669], [-0.065, 4.028, 7.733], [-5.754, 2.682, 7.685], [-11.536, 4.116, 7.686], [-9.614, 2.744, 7.707], [-13.437, 2.717, 7.661], [-3.872, 4.076, 7.774], [-1.985, 2.672, 7.798], [-17.256, 1.236, 9.469], [-15.269, 5.421, 9.542], [-7.666, 5.387, 9.519], [-0.042, 0.056, 9.62], [-11.556, 0.102, 9.573], [-9.566, 1.346, 9.607], [-5.769, 1.407, 9.652], [-13.455, 1.505, 9.663], [-2.05, 1.357, 9.78], [-3.934, 5.364, 9.801], [-18.066, 3.452, 10.266], [-5.725, 3.241, 11.232], [-15.861, 3.987, 11.338], [-11.653, 4.011, 11.319], [-13.704, 2.874, 11.539], [-9.706, 2.749, 11.612], [-7.9, 4.299, 11.627], [-7.701, 1.388, 11.608], [-17.294, 1.725, 11.855], [-0.536, 1.624, 11.716], [-3.537, 1.696, 11.906], [0.05, 4.672, 12.057], [-3.982, 4.628, 12.159], [-13.64, 1.083, 13.099], [-1.915, 3.696, 12.996], [-15.91, 5.372, 13.237], [-11.42, 2.458, 13.315], [-5.772, 1.917, 13.235], [-15.74, 2.61, 13.384], [-11.541, 5.22, 13.332], [-6.291, 4.962, 13.268], [-2.004, 0.705, 13.422], [-8.93, 3.792, 13.954], [-18.336, 3.787, 14.117], [-9.042, 1.031, 14.021], [-18.39, 1.039, 14.257], [-3.862, 5.097, 14.762], [-3.932, 2.385, 14.78], [-13.716, 5.15, 15.05], [-13.596, 2.444, 15.071], [-6.394, 1.082, 15.56], [-11.218, 3.804, 15.747], [-16.029, 3.849, 15.827], [-1.484, 3.825, 15.744], [-16.056, 1.13, 15.82], [-1.56, 1.105, 15.743], [-11.208, 1.075, 15.778], [-6.395, 3.763, 15.692], [-18.428, 2.444, 16.614], [-8.786, 2.416, 16.45], [-18.415, 5.188, 16.645], [-8.772, 5.162, 16.461], [-13.624, 1.085, 17.405], [-4.023, 1.055, 17.256], [-13.609, 3.811, 17.469], [-3.973, 3.778, 17.282], [-11.187, 5.165, 18.175], [-1.618, 5.165, 18.175], [-11.192, 2.444, 18.173], [-1.615, 2.448, 18.168], [-16.022, 5.188, 18.246], [-6.379, 5.144, 18.06], [-16.032, 2.467, 18.243], [-6.384, 2.416, 18.078], [-18.44, 1.098, 19.018], [-8.769, 1.071, 18.885], [-18.44, 3.811, 19.06], [-8.804, 3.791, 18.927], [-13.611, 2.466, 19.817], [-4.002, 2.443, 19.727], [-13.608, 5.157, 19.82], [-4.006, 5.128, 19.723], [-16.029, 3.816, 20.654], [-6.414, 3.777, 20.51], [-11.193, 1.089, 20.585], [-1.597, 1.097, 20.607], [-16.03, 1.095, 20.657], [-6.387, 1.059, 20.57], [-11.192, 3.808, 20.58], [-1.621, 3.814, 20.62], [-18.434, 5.157, 21.483], [-8.788, 5.135, 21.372], [-18.436, 2.469, 21.481], [-8.792, 2.455, 21.376], [-13.622, 3.809, 22.207], [-4.041, 3.774, 22.182], [-13.613, 1.097, 22.255], [-3.983, 1.059, 22.23], [-11.197, 2.46, 22.993], [-1.614, 2.469, 23.056], [-11.2, 5.172, 22.988], [-1.597, 5.193, 23.056], [-16.025, 2.452, 23.072], [-6.398, 2.427, 22.991], [-16.037, 5.169, 23.074], [-6.374, 5.113, 22.951], [-18.378, 3.799, 23.884], [-8.766, 3.813, 23.804], [-18.49, 1.087, 23.942], [-8.812, 1.074, 23.787]]}}, {"contact_face": "(0001)", "contact_strains_percent": [-1.2, -3.2], "area_angstrom2": 104.6, "formula": "Hf36Pd111Si130", "electron_barrier_eV": 0.44, "hole_barrier_eV": 0.68, "interface_energy_J_per_m2": 0.93, "rough_electron_barriers_at_the_semiconductors_upper_and_lower_faces_from_the_field_in_its_middle_eV": [0.5, 0.38], "k_mesh": [6, 2, 1], "largest_force_eV_per_angstrom": 0.049, "relaxation_settled": true, "thickest_mixed_layer_angstrom": 0.2, "contact_atoms": 147, "contact_atoms_over_3.6_angstrom_from_the_semiconductors": 112, "structure_from_the_learned_potential": {"lattice_angstrom": [[0.0, 5.44, 0.0], [-19.232, 0.0, 0.0], [7.596, 0.025, 46.346]], "species": ["Pd", "Pd", "Pd", "Pd", "Pd", "Pd", "Pd", "Pd", "Pd", "Pd", "Pd", "Pd", "Hf", "Hf", "Hf", "Hf", "Hf", "Hf", "Hf", "Hf", "Pd", "Pd", "Pd", "Pd", "Pd", "Pd", "Pd", "Pd", "Pd", "Pd", "Pd", "Pd", "Si", "Si", "Si", "Si", "Si", "Si", "Si", "Si", "Pd", "Pd", "Si", "Si", "Si", "Si", "Si", "Si", "Si", "Si", "Si", "Si", "Si", "Si", "Si", "Si", "Si", "Si", "Si", "Si", "Si", "Si", "Si", "Si", "Si", "Si", "Si", "Si", "Si", "Si", "Si", "Si", "Si", "Si", "Si", "Si", "Si", "Si", "Si", "Si", "Si", "Si", "Si", "Si", "Si", "Si", "Si", "Si", "Si", "Si", "Si", "Si", "Si", "Si", "Si", "Si", "Si", "Si", "Si", "Si", "Si", "Si", "Si", "Si", "Si", "Si", "Si", "Si", "Si", "Si", "Si", "Si", "Si", "Si", "Si", "Si", "Si", "Si", "Si", "Si", "Si", "Si", "Si", "Si", "Si", "Si", "Si", "Si", "Si", "Si", "Si", "Si", "Si", "Si", "Si", "Si", "Si", "Si", "Si", "Si", "Si", "Si", "Si", "Si", "Si", "Si", "Si", "Si", "Si", "Si", "Si", "Si", "Si", "Si", "Si", "Si", "Pd", "Si", "Si", "Si", "Si", "Si", "Si", "Si", "Si", "Pd", "Pd", "Pd", "Pd", "Pd", "Pd", "Pd", "Pd", "Pd", "Pd", "Pd", "Pd", "Hf", "Hf", "Hf", "Hf", "Hf", "Hf", "Hf", "Hf", "Pd", "Pd", "Pd", "Pd", "Pd", "Pd", "Pd", "Pd", "Pd", "Pd", "Pd", "Pd", "Pd", "Pd", "Pd", "Pd", "Pd", "Pd", "Pd", "Pd", "Pd", "Pd", "Pd", "Pd", "Hf", "Hf", "Hf", "Hf", "Hf", "Hf", "Hf", "Hf", "Pd", "Pd", "Pd", "Pd", "Pd", "Pd", "Pd", "Pd", "Pd", "Pd", "Pd", "Pd", "Pd", "Pd", "Pd", "Pd", "Pd", "Pd", "Pd", "Pd", "Pd", "Pd", "Pd", "Pd", "Hf", "Hf", "Hf", "Hf", "Hf", "Hf", "Hf", "Hf", "Pd", "Pd", "Pd", "Pd", "Pd", "Pd", "Pd", "Pd", "Pd", "Pd", "Pd", "Pd", "Pd", "Pd", "Pd", "Pd", "Pd", "Pd", "Pd", "Pd", "Pd", "Pd", "Pd", "Pd", "Hf", "Hf", "Hf", "Hf"], "cartesian_positions_angstrom": [[-2.682, 4.827, -16.2], [-12.298, 2.004, -16.199], [-14.668, 0.694, -16.197], [-5.052, 0.696, -16.199], [-0.247, 3.417, -16.179], [-9.863, 3.412, -16.177], [-7.508, 2.061, -16.172], [-17.125, 4.77, -16.171], [-17.132, 2.082, -16.167], [-7.517, 4.749, -16.169], [-12.317, 4.775, -16.141], [-2.702, 2.056, -16.144], [-5.088, 3.41, -16.1], [-14.704, 3.418, -16.099], [-0.305, 0.724, -16.033], [-9.92, 0.663, -16.03], [-1.864, 3.512, -14.031], [-11.481, 3.316, -14.029], [-6.642, 0.674, -14.027], [-16.26, 0.713, -14.026], [-18.71, 4.762, -13.828], [-9.093, 2.066, -13.828], [-4.244, 4.86, -13.816], [-13.861, 1.968, -13.813], [-6.698, 3.421, -13.782], [-16.313, 3.409, -13.778], [-13.918, 4.729, -13.685], [-4.303, 2.099, -13.683], [-1.899, 0.808, -13.558], [-18.675, 2.03, -13.545], [-9.06, 4.799, -13.537], [-11.516, 0.581, -13.546], [-15.25, 4.108, -11.659], [-5.642, 2.714, -11.657], [-3.688, 4.027, -11.645], [-13.298, 2.791, -11.642], [-0.076, 3.932, -11.607], [-1.933, 2.376, -11.595], [-9.695, 2.883, -11.606], [-11.545, 4.446, -11.594], [-7.7, 1.315, -11.557], [-17.32, 0.063, -11.554], [-17.264, 2.649, -11.548], [-7.65, 4.17, -11.546], [-3.827, 5.364, -9.681], [-5.75, 1.312, -9.677], [-13.439, 1.451, -9.681], [-15.361, 0.062, -9.676], [-19.219, 5.379, -9.636], [-9.603, 1.436, -9.636], [-1.912, 1.27, -9.566], [-11.528, 0.105, -9.561], [-17.307, 1.426, -9.514], [-7.696, 5.387, -9.512], [-5.752, 2.684, -7.73], [-15.367, 4.124, -7.732], [-13.462, 2.752, -7.718], [-1.92, 2.703, -7.693], [-3.846, 4.057, -7.721], [-11.535, 4.106, -7.693], [-9.619, 2.737, -7.68], [-0.002, 4.072, -7.683], [-17.293, 2.776, -7.617], [-7.676, 4.032, -7.618], [-13.459, 1.382, -5.786], [-9.619, 1.357, -5.768], [-5.756, 1.353, -5.778], [-1.927, 1.354, -5.766], [-17.299, 1.353, -5.751], [-11.544, 0.009, -5.764], [-7.685, 0.011, -5.75], [-3.844, -0.019, -5.784], [-0.003, 0.006, -5.768], [-15.372, 0.01, -5.778], [-11.539, 4.08, -3.846], [-7.693, 4.08, -3.846], [-3.846, 4.08, -3.846], [0.0, 4.08, -3.846], [-15.386, 4.08, -3.846], [-9.616, 2.72, -3.846], [-5.77, 2.72, -3.846], [-1.923, 2.72, -3.846], [-17.309, 2.72, -3.846], [-13.462, 2.72, -3.846], [-9.616, 1.36, -1.923], [-5.77, 1.36, -1.923], [-1.923, 1.36, -1.923], [-17.309, 1.36, -1.923], [-13.462, 1.36, -1.923], [-7.693, 0.0, -1.923], [-3.846, 0.0, -1.923], [-19.232, 0.0, -1.923], [-15.386, 0.0, -1.923], [-11.539, 0.0, -1.923], [-7.693, 4.08, 0.0], [-3.846, 4.08, 0.0], [0.0, 4.08, 0.0], [-15.386, 4.08, 0.0], [-11.539, 4.08, 0.0], [-5.77, 2.72, 0.0], [-1.923, 2.72, 0.0], [-17.309, 2.72, 0.0], [-13.462, 2.72, 0.0], [-9.616, 2.72, 0.0], [-5.77, 1.36, 1.923], [-1.923, 1.36, 1.923], [-17.309, 1.36, 1.923], [-13.462, 1.36, 1.923], [-9.616, 1.36, 1.923], [-3.846, 0.0, 1.923], [-19.232, 0.0, 1.923], [-15.386, 0.0, 1.923], [-11.539, 0.0, 1.923], [-7.693, 0.0, 1.923], [-3.846, 4.08, 3.846], [0.0, 4.08, 3.846], [-15.386, 4.08, 3.846], [-11.539, 4.08, 3.846], [-7.693, 4.08, 3.846], [-1.923, 2.72, 3.846], [-17.309, 2.72, 3.846], [-13.462, 2.72, 3.846], [-9.616, 2.72, 3.846], [-5.77, 2.72, 3.846], [-1.914, 1.374, 5.782], [-17.32, 1.366, 5.783], [-13.469, 1.345, 5.763], [-9.631, 1.353, 5.772], [-5.765, 1.354, 5.762], [0.0, -0.003, 5.787], [-15.401, -0.006, 5.778], [-11.546, -0.015, 5.778], [-7.704, 0.014, 5.743], [-3.837, 0.012, 5.758], [-7.708, 4.03, 7.603], [-5.766, 2.738, 7.666], [-3.847, 4.1, 7.676], [-15.403, 4.053, 7.696], [-13.472, 2.706, 7.679], [-11.543, 4.058, 7.707], [-1.918, 2.752, 7.706], [-17.326, 2.704, 7.732], [-9.636, 2.687, 7.718], [-19.232, 4.106, 7.743], [-7.69, 5.39, 9.489], [-3.856, 0.103, 9.535], [-13.476, 1.267, 9.54], [-5.776, 1.433, 9.616], [-15.398, 5.377, 9.636], [-1.939, 1.434, 9.652], [-11.559, 5.371, 9.66], [-9.634, 1.308, 9.654], [-17.307, 1.326, 9.661], [-0.027, 0.045, 9.684], [-7.725, 4.169, 11.517], [-13.507, 2.425, 11.54], [-7.668, 1.318, 11.526], [-3.808, 4.447, 11.562], [-15.338, 4.004, 11.568], [-5.672, 2.89, 11.577], [-17.296, 2.672, 11.578], [-2.022, 2.819, 11.587], [-0.058, 4.108, 11.596], [-11.695, 4.021, 11.611], [-9.739, 2.71, 11.622], [-13.506, 0.846, 13.506], [-3.867, 0.595, 13.518], [-6.323, 4.815, 13.507], [-1.455, 4.748, 13.612], [-15.934, 2.108, 13.627], [-11.09, 2.124, 13.643], [-15.938, 4.831, 13.737], [-8.69, 3.439, 13.741], [-18.305, 3.439, 13.736], [-1.508, 1.976, 13.754], [-11.146, 4.885, 13.769], [-6.285, 2.083, 13.793], [-18.322, 0.723, 13.936], [-13.53, 3.554, 13.979], [-8.747, 0.693, 13.992], [-3.889, 3.326, 13.99], [-5.463, 0.681, 15.988], [-15.084, 0.754, 15.992], [-0.685, 3.437, 16.036], [-10.301, 3.436, 16.054], [-12.686, 2.086, 16.092], [-3.06, 4.793, 16.09], [-17.494, 4.797, 16.107], [-17.502, 2.104, 16.11], [-0.7, 0.71, 16.117], [-7.869, 4.766, 16.126], [-7.878, 2.082, 16.13], [-15.144, 3.452, 16.127], [-5.518, 3.431, 16.135], [-12.709, 4.857, 16.154], [-10.338, 0.722, 16.157], [-3.078, 2.016, 16.15], [-11.106, 4.793, 18.47], [-6.292, 2.056, 18.447], [-1.485, 4.788, 18.445], [-15.914, 2.081, 18.445], [-13.52, 0.739, 18.452], [-8.709, 3.426, 18.453], [-3.902, 0.699, 18.448], [-18.324, 3.45, 18.439], [-15.91, 4.817, 18.443], [-11.105, 2.086, 18.462], [-6.293, 4.792, 18.455], [-1.484, 2.078, 18.458], [-13.513, 3.448, 18.517], [-8.699, 0.705, 18.525], [-3.893, 3.426, 18.516], [-18.316, 0.728, 18.514], [-11.919, 0.72, 20.79], [-7.106, 3.43, 20.78], [-2.3, 0.713, 20.781], [-16.724, 3.443, 20.774], [-14.331, 2.07, 20.811], [-9.518, 4.78, 20.816], [-4.709, 2.057, 20.807], [-19.135, 4.786, 20.806], [-16.701, 0.724, 20.807], [-11.894, 3.441, 20.818], [-7.082, 0.713, 20.812], [-2.276, 3.436, 20.809], [-14.328, 4.821, 20.808], [-9.519, 2.091, 20.817], [-4.71, 4.808, 20.814], [-19.133, 2.098, 20.809], [-15.915, 4.8, 23.143], [-11.106, 2.08, 23.151], [-6.297, 4.795, 23.147], [-1.489, 2.076, 23.146], [-13.51, 0.721, 23.148], [-8.701, 3.438, 23.15], [-3.892, 0.716, 23.147], [-18.318, 3.438, 23.144], [-11.106, 4.799, 23.155], [-6.297, 2.075, 23.149], [-1.489, 4.794, 23.149], [-15.915, 2.08, 23.147], [-13.511, 3.441, 23.154], [-8.702, 0.718, 23.156], [-3.893, 3.434, 23.153], [-18.319, 0.717, 23.151], [-15.105, 0.72, 25.501], [-10.3, 3.444, 25.512], [-5.487, 0.716, 25.503], [-0.684, 3.432, 25.51], [-12.695, 2.069, 25.486], [-7.887, 4.787, 25.487], [-3.079, 2.058, 25.489], [-17.505, 4.779, 25.482], [-10.322, 0.725, 25.49], [-5.511, 3.439, 25.484], [-0.706, 0.715, 25.487], [-15.129, 3.441, 25.482], [-12.696, 4.822, 25.492], [-7.888, 2.1, 25.488], [-3.078, 4.811, 25.487], [-17.504, 2.093, 25.485], [-11.109, 4.816, 27.851], [-6.298, 2.083, 27.829], [-1.492, 4.795, 27.845], [-15.915, 2.085, 27.837], [-13.498, 0.736, 27.846], [-8.692, 3.451, 27.848], [-3.881, 0.704, 27.847], [-18.309, 3.427, 27.846], [-15.915, 4.794, 27.829], [-11.109, 2.083, 27.848], [-6.298, 4.793, 27.842], [-1.494, 2.061, 27.853], [-13.511, 3.447, 27.788], [-8.707, 0.732, 27.786], [-3.894, 3.431, 27.789], [-18.323, 0.706, 27.783]]}, "structure_relaxed_in_r2scan": {"lattice_angstrom": [[0.0, 5.44, 0.0], [-19.232, 0.0, 0.0], [7.599, 0.026, 46.348]], "species": ["Pd", "Pd", "Pd", "Pd", "Pd", "Pd", "Pd", "Pd", "Pd", "Pd", "Pd", "Pd", "Hf", "Hf", "Hf", "Hf", "Hf", "Hf", "Hf", "Hf", "Pd", "Pd", "Pd", "Pd", "Pd", "Pd", "Pd", "Pd", "Pd", "Pd", "Pd", "Pd", "Si", "Si", "Si", "Si", "Si", "Si", "Si", "Si", "Pd", "Pd", "Si", "Si", "Si", "Si", "Si", "Si", "Si", "Si", "Si", "Si", "Si", "Si", "Si", "Si", "Si", "Si", "Si", "Si", "Si", "Si", "Si", "Si", "Si", "Si", "Si", "Si", "Si", "Si", "Si", "Si", "Si", "Si", "Si", "Si", "Si", "Si", "Si", "Si", "Si", "Si", "Si", "Si", "Si", "Si", "Si", "Si", "Si", "Si", "Si", "Si", "Si", "Si", "Si", "Si", "Si", "Si", "Si", "Si", "Si", "Si", "Si", "Si", "Si", "Si", "Si", "Si", "Si", "Si", "Si", "Si", "Si", "Si", "Si", "Si", "Si", "Si", "Si", "Si", "Si", "Si", "Si", "Si", "Si", "Si", "Si", "Si", "Si", "Si", "Si", "Si", "Si", "Si", "Si", "Si", "Si", "Si", "Si", "Si", "Si", "Si", "Si", "Si", "Si", "Si", "Si", "Si", "Si", "Si", "Si", "Si", "Si", "Si", "Si", "Si", "Pd", "Si", "Si", "Si", "Si", "Si", "Si", "Si", "Si", "Pd", "Pd", "Pd", "Pd", "Pd", "Pd", "Pd", "Pd", "Pd", "Pd", "Pd", "Pd", "Hf", "Hf", "Hf", "Hf", "Hf", "Hf", "Hf", "Hf", "Pd", "Pd", "Pd", "Pd", "Pd", "Pd", "Pd", "Pd", "Pd", "Pd", "Pd", "Pd", "Pd", "Pd", "Pd", "Pd", "Pd", "Pd", "Pd", "Pd", "Pd", "Pd", "Pd", "Pd", "Hf", "Hf", "Hf", "Hf", "Hf", "Hf", "Hf", "Hf", "Pd", "Pd", "Pd", "Pd", "Pd", "Pd", "Pd", "Pd", "Pd", "Pd", "Pd", "Pd", "Pd", "Pd", "Pd", "Pd", "Pd", "Pd", "Pd", "Pd", "Pd", "Pd", "Pd", "Pd", "Hf", "Hf", "Hf", "Hf", "Hf", "Hf", "Hf", "Hf", "Pd", "Pd", "Pd", "Pd", "Pd", "Pd", "Pd", "Pd", "Pd", "Pd", "Pd", "Pd", "Pd", "Pd", "Pd", "Pd", "Pd", "Pd", "Pd", "Pd", "Pd", "Pd", "Pd", "Pd", "Hf", "Hf", "Hf", "Hf"], "cartesian_positions_angstrom": [[-2.689, 4.833, -16.189], [-12.305, 1.995, -16.19], [-14.673, 0.695, -16.204], [-5.057, 0.692, -16.204], [-0.251, 3.432, -16.166], [-9.867, 3.395, -16.167], [-7.515, 2.058, -16.17], [-17.131, 4.768, -16.168], [-17.137, 2.085, -16.171], [-7.522, 4.742, -16.174], [-12.318, 4.769, -16.158], [-2.703, 2.059, -16.158], [-5.082, 3.41, -16.093], [-14.698, 3.417, -16.092], [-0.306, 0.736, -16.013], [-9.922, 0.651, -16.012], [-1.89, 3.518, -14.006], [-11.506, 3.309, -14.008], [-6.64, 0.679, -14.006], [-16.256, 0.706, -14.004], [-18.704, 4.746, -13.803], [-9.087, 2.08, -13.804], [-4.245, 4.867, -13.784], [-13.86, 1.959, -13.784], [-6.702, 3.438, -13.777], [-16.318, 3.388, -13.773], [-13.942, 4.731, -13.732], [-4.327, 2.095, -13.734], [-1.912, 0.811, -13.55], [-18.664, 2.022, -13.59], [-9.046, 4.805, -13.588], [-11.527, 0.575, -13.541], [-15.236, 4.085, -11.661], [-5.626, 2.726, -11.662], [-3.687, 4.021, -11.612], [-13.299, 2.79, -11.61], [-0.07, 3.931, -11.601], [-1.921, 2.379, -11.584], [-9.689, 2.88, -11.599], [-11.537, 4.436, -11.581], [-7.673, 1.321, -11.51], [-17.285, 0.05, -11.51], [-17.258, 2.673, -11.545], [-7.645, 4.138, -11.545], [-3.812, 5.373, -9.682], [-5.754, 1.281, -9.683], [-13.427, 1.436, -9.68], [-15.368, 0.088, -9.681], [-19.222, 5.389, -9.638], [-9.607, 1.421, -9.637], [-1.906, 1.284, -9.554], [-11.522, 0.085, -9.55], [-17.309, 1.448, -9.512], [-7.694, 5.361, -9.512], [-5.756, 2.676, -7.753], [-15.372, 4.131, -7.752], [-13.467, 2.745, -7.727], [-1.917, 2.714, -7.689], [-3.851, 4.062, -7.729], [-11.533, 4.092, -7.687], [-9.617, 2.724, -7.685], [-0.001, 4.084, -7.687], [-17.296, 2.782, -7.616], [-7.68, 4.025, -7.617], [-13.462, 1.385, -5.789], [-9.619, 1.351, -5.77], [-5.755, 1.356, -5.788], [-1.931, 1.356, -5.768], [-17.299, 1.355, -5.754], [-11.548, 0.007, -5.766], [-7.682, 0.008, -5.753], [-3.846, -0.022, -5.788], [-0.003, 0.012, -5.769], [-15.372, 0.008, -5.786], [-11.539, 4.08, -3.846], [-7.693, 4.08, -3.846], [-3.846, 4.08, -3.846], [0.0, 4.08, -3.846], [-15.386, 4.08, -3.846], [-9.616, 2.72, -3.846], [-5.77, 2.72, -3.846], [-1.923, 2.72, -3.846], [-17.309, 2.72, -3.846], [-13.462, 2.72, -3.846], [-9.616, 1.36, -1.923], [-5.77, 1.36, -1.923], [-1.923, 1.36, -1.923], [-17.309, 1.36, -1.923], [-13.462, 1.36, -1.923], [-7.693, 0.0, -1.923], [-3.846, 0.0, -1.923], [-19.232, 0.0, -1.923], [-15.386, 0.0, -1.923], [-11.539, 0.0, -1.923], [-7.693, 4.08, 0.0], [-3.846, 4.08, 0.0], [0.0, 4.08, 0.0], [-15.386, 4.08, 0.0], [-11.539, 4.08, 0.0], [-5.77, 2.72, 0.0], [-1.923, 2.72, 0.0], [-17.309, 2.72, 0.0], [-13.462, 2.72, 0.0], [-9.616, 2.72, 0.0], [-5.77, 1.36, 1.923], [-1.923, 1.36, 1.923], [-17.309, 1.36, 1.923], [-13.462, 1.36, 1.923], [-9.616, 1.36, 1.923], [-3.846, 0.0, 1.923], [-19.232, 0.0, 1.923], [-15.386, 0.0, 1.923], [-11.539, 0.0, 1.923], [-7.693, 0.0, 1.923], [-3.846, 4.08, 3.846], [0.0, 4.08, 3.846], [-15.386, 4.08, 3.846], [-11.539, 4.08, 3.846], [-7.693, 4.08, 3.846], [-1.923, 2.72, 3.846], [-17.309, 2.72, 3.846], [-13.462, 2.72, 3.846], [-9.616, 2.72, 3.846], [-5.77, 2.72, 3.846], [-1.913, 1.374, 5.784], [-17.319, 1.368, 5.785], [-13.468, 1.347, 5.764], [-9.633, 1.356, 5.781], [-5.764, 1.351, 5.764], [0.003, -0.002, 5.788], [-15.4, -0.003, 5.781], [-11.544, -0.017, 5.782], [-7.703, 0.014, 5.745], [-3.835, 0.012, 5.757], [-7.703, 4.026, 7.6], [-5.764, 2.732, 7.671], [-3.846, 4.094, 7.671], [-15.407, 4.062, 7.702], [-13.473, 2.72, 7.674], [-11.537, 4.062, 7.715], [-1.914, 2.75, 7.709], [-17.325, 2.709, 7.732], [-9.629, 2.682, 7.738], [-19.232, 4.113, 7.751], [-7.685, 5.367, 9.489], [-3.853, 0.101, 9.523], [-13.482, 1.285, 9.527], [-5.77, 1.428, 9.618], [-15.394, 5.384, 9.646], [-1.944, 1.44, 9.655], [-11.574, 5.382, 9.66], [-9.628, 1.281, 9.659], [-17.307, 1.33, 9.658], [-0.027, 0.061, 9.683], [-7.726, 4.147, 11.516], [-13.515, 2.427, 11.524], [-7.702, 1.346, 11.471], [-3.806, 4.446, 11.545], [-15.349, 3.992, 11.557], [-5.674, 2.901, 11.572], [-17.322, 2.706, 11.547], [-2.017, 2.831, 11.573], [-0.05, 4.1, 11.568], [-11.701, 4.017, 11.577], [-9.755, 2.734, 11.628], [-13.492, 0.86, 13.504], [-3.86, 0.591, 13.517], [-6.34, 4.822, 13.555], [-1.437, 4.742, 13.638], [-15.937, 2.105, 13.652], [-11.073, 2.133, 13.693], [-15.926, 4.817, 13.74], [-8.688, 3.464, 13.736], [-18.294, 3.435, 13.745], [-1.507, 1.961, 13.738], [-11.15, 4.904, 13.737], [-6.3, 2.099, 13.766], [-18.308, 0.722, 13.881], [-13.516, 3.562, 13.945], [-8.752, 0.705, 13.958], [-3.865, 3.317, 13.955], [-5.462, 0.673, 15.968], [-15.084, 0.765, 15.976], [-0.688, 3.438, 16.025], [-10.308, 3.441, 16.045], [-12.684, 2.092, 16.107], [-3.058, 4.786, 16.095], [-17.483, 4.796, 16.104], [-17.491, 2.107, 16.109], [-0.695, 0.71, 16.109], [-7.866, 4.768, 16.127], [-7.872, 2.085, 16.123], [-15.132, 3.465, 16.135], [-5.515, 3.417, 16.118], [-12.7, 4.865, 16.137], [-10.331, 0.722, 16.155], [-3.073, 2.007, 16.134], [-11.112, 4.8, 18.467], [-6.292, 2.066, 18.445], [-1.484, 4.794, 18.44], [-15.915, 2.083, 18.443], [-13.522, 0.736, 18.453], [-8.709, 3.432, 18.446], [-3.902, 0.705, 18.45], [-18.324, 3.449, 18.435], [-15.912, 4.815, 18.448], [-11.106, 2.088, 18.457], [-6.292, 4.796, 18.446], [-1.491, 2.078, 18.451], [-13.514, 3.449, 18.487], [-8.696, 0.712, 18.494], [-3.892, 3.431, 18.48], [-18.314, 0.73, 18.478], [-11.923, 0.724, 20.797], [-7.107, 3.435, 20.785], [-2.303, 0.716, 20.788], [-16.727, 3.444, 20.782], [-14.337, 2.066, 20.806], [-9.526, 4.778, 20.808], [-4.716, 2.056, 20.802], [-19.142, 4.783, 20.8], [-16.704, 0.725, 20.804], [-11.895, 3.442, 20.812], [-7.084, 0.715, 20.805], [-2.277, 3.438, 20.802], [-14.335, 4.824, 20.805], [-9.525, 2.097, 20.808], [-4.718, 4.813, 20.804], [-19.142, 2.102, 20.797], [-15.915, 4.8, 23.146], [-11.106, 2.082, 23.149], [-6.3, 4.798, 23.147], [-1.491, 2.079, 23.146], [-13.511, 0.722, 23.148], [-8.704, 3.44, 23.149], [-3.895, 0.717, 23.145], [-18.321, 3.439, 23.146], [-11.108, 4.801, 23.151], [-6.299, 2.079, 23.145], [-1.491, 4.798, 23.144], [-15.917, 2.081, 23.145], [-13.512, 3.442, 23.149], [-8.703, 0.72, 23.149], [-3.894, 3.437, 23.144], [-18.321, 0.719, 23.142], [-15.102, 0.722, 25.501], [-10.298, 3.444, 25.514], [-5.484, 0.717, 25.501], [-0.683, 3.436, 25.51], [-12.688, 2.066, 25.49], [-7.882, 4.782, 25.489], [-3.072, 2.057, 25.489], [-17.498, 4.778, 25.487], [-10.322, 0.724, 25.492], [-5.512, 3.439, 25.485], [-0.706, 0.715, 25.488], [-15.129, 3.44, 25.486], [-12.689, 4.823, 25.492], [-7.881, 2.101, 25.49], [-3.071, 4.814, 25.487], [-17.499, 2.097, 25.487], [-11.114, 4.812, 27.854], [-6.295, 2.081, 27.829], [-1.497, 4.8, 27.851], [-15.919, 2.086, 27.84], [-13.502, 0.732, 27.842], [-8.698, 3.446, 27.855], [-3.886, 0.708, 27.841], [-18.315, 3.433, 27.853], [-15.912, 4.798, 27.829], [-11.113, 2.08, 27.853], [-6.302, 4.793, 27.84], [-1.497, 2.068, 27.851], [-13.512, 3.446, 27.81], [-8.71, 0.727, 27.805], [-3.895, 3.434, 27.809], [-18.326, 0.713, 27.802]]}}], "notes_on_the_results": {"notes": ["the chemical potentials given are in the middle of the range that the two crystals allow; the search could add or remove atoms at those, as if from a reservoir, and the interface energy includes what that gained; had the two crystals been their only source, with pure elements left over, the same cells would give about 1.2 J/m², or less if those elements reacted in turn", "in 1 of its 2 cells the two crystals have mixed, so the interface isn't abrupt: the barrier there is that of the mixed layer found, and not of the contact's own crystal and face, and the interface energy includes the heat of that reaction, as far as this thin cell and short search let it go"]}, "run_times": ["structure search with the learned potential PET-MAD, 2 runs (240 to 277 atoms): 1,520 to 1,552 s each on 16 vCPUs (AMD EPYC).", "r²SCAN relaxation in our DFT code, 2 runs (240 to 277 atoms): 596 to 838 s each on 60 vCPUs (AMD EPYC).", "r²SCAN single point in our DFT code (240 atoms): 933 s on 60 vCPUs (AMD EPYC).", "r²SCAN single point in our DFT code (277 atoms): 555 s on 60 vCPUs (AMD EPYC)."]}